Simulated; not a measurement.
{"formula": "Mg3CuAu2", "space_group": "Cmmm", "property": "electric field gradients and quadrupole couplings", "method": {"name": "r²SCAN", "program": "dft", "known_error": "These runs use's own PAW data, which differ from the ground state's."}, "notes": ["The gradients are for atoms at rest. Vzz is the tensor's principal value of largest size. A coupling is the size of eQVzz/h, for the isotope's tabulated quadrupole moment Q (Stone, IAEA, INDC(NDS)-0833, 2021). A site's number counts its element's sites in the structure's order.", "Spin–orbit coupling is left out, which can move the gradients at and beside Au. In our tests it moved some heavy elements' by next to nothing, and Bi's in Bi₂Se₃ by over half."], "caution": "Some of these results are doubtful; see the notes after them.", "structure": {"cell": {"a": 4.517, "b": 13.569, "c": 3.283}, "sites": [["Mg", "2a", 0, 0, 0], ["Mg", "4i", 0, 0.3358, 0], ["Cu", "2c", 0.5, 0, 0.5], ["Au", "4j", 0, 0.1637, 0.5]], "relaxed_in": "r²SCAN", "starting_structure": "a calculated one from the Alexandria database"}, "values": {"sites": {"Mg1": {"Vzz_1e21_V_per_m2": -0.46, "asymmetry": 0.71, "isotope": "25Mg", "quadrupole_coupling_size_MHz": 2.23, "highest_NQR_line_MHz": 0.618}, "Mg2": {"Vzz_1e21_V_per_m2": 0.25, "asymmetry": 0.79, "isotope": "25Mg", "quadrupole_coupling_size_MHz": 1.19, "highest_NQR_line_MHz": 0.327}, "Cu": {"Vzz_1e21_V_per_m2": null}, "Au": {"Vzz_1e21_V_per_m2": 3.14, "asymmetry": 0.01, "Vzz_axis": "along c", "isotope": "197Au", "quadrupole_coupling_size_MHz": 41.5, "highest_NQR_line_MHz": 20.8}}}, "ground_state": {"method": "r²SCAN", "program": "dft", "energy_above_hull_meV_per_atom": 41, "magnetic_order": "none"}, "notes_on_the_results": {"notes": ["In 10²¹ V/m², Vzz comes out as −0.18 (asymmetry 0.62) at Cu. That isn't given as a value, since it changes much with the k-points.", "At Au, a coarser mesh of k-points changes the gradient by 8%.", "By Löwdin's projections in the DFT code, Au's d orbitals hold 9.83 electrons, and dxy + dx²−y² − (dxz + dyz)/2 − dz² is 0.00, with z along the axis of Vzz. These counts move charge from anions to cations, so they compare only between sites with like neighbours, and to about 0.03 electron. A positive imbalance makes Vzz more positive, but uneven p orbitals, which aren't counted, often outweigh it.", "The gradient at Au is less sure than the known error says. Those of linear gold(I) were 11 to 38% too small, and those of square-planar gold(III) up to 1.9 mm/s off, most of all where the measured one is near zero.", "At Mg1 and Mg2, a coarser mesh of k-points may change the gradient by up to a quarter, or by 0.04 × 10²¹ V/m² where it is small."]}, "run_times": {"this_property": ["r²SCAN single point with electric field gradients (6 atoms, 3,900 k-points): 71 s on 4 vCPUs (Intel Xeon).", "r²SCAN single point with electric field gradients on a coarser k-mesh as a check (6 atoms, 1,800 k-points): 21 s on 4 vCPUs (Intel Xeon).", "r²SCAN single point (6 atoms, 864 k-points): 21 s on 4 vCPUs (AMD EPYC).", "Together these used 7.5 vCPU-minutes."]}}